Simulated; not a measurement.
{"formula": "Cu5ZnAl4", "space_group": "P4/mmm", "property": "Bader charges", "method": {"name": "r²SCAN, with Bader's analysis of the density", "program": "our DFT code", "known_error": "In our tests on over 100 crystals, our DFT code's and VASP's mean charges of an element differed by 0.01 e in the median, and by about 0.3 e at most, in perchlorates, where our DFT code's match a calculation with all the electrons."}, "notes": ["Sites are numbered by element in the order of the structure's list, and are given only where an element's atoms differ by 0.05 e or more.", "A Bader charge is not an oxidation state: in a salt it's usually smaller, and in an alloy it also counts how the atoms share the space.", "Our own script averages the atoms' charges, and gives any maximum of the density on a bond between two like atoms of a non-metal or metalloid to those atoms.", "Electrons between the atoms, as in an electride, count as an atom's unless the density has a maximum there."], "structure": {"cell": {"a": 2.959, "c": 14.602}, "sites": [["Cu", "1a", 0, 0, 0], ["Cu", "2g", 0, 0, 0.2013], ["Cu", "2g", 0, 0, 0.4008], ["Zn", "1d", 0.5, 0.5, 0.5], ["Al", "2h", 0.5, 0.5, 0.1009], ["Al", "2h", 0.5, 0.5, 0.3032]], "relaxed_in": "r²SCAN", "starting_structure": "a calculated one from the Alexandria database"}, "values": {"mean_charges_e": {"Cu": -1.26, "Zn": 0.15, "Al": 1.53}, "charges_of_unlike_sites_e": {"Cu1": -1.54, "Cu2": -1.5, "Cu3": -0.87}, "mean_basin_volumes_Å3": {"Cu": 16.9, "Zn": 12.3, "Al": 7.7}}, "ground_state": {"method": "r²SCAN", "program": "our DFT code", "energy_above_hull_meV_per_atom": 42, "magnetic_order": "none"}, "run_times": {"this_property": ["Our DFT code, r²SCAN single point with Bader charges (10 atoms, 676 k-points): 34 s on 4 vCPUs (AMD EPYC)."]}}